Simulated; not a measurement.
{"formula": "Gd2AlSiI2", "space_group": "P3m1", "property": "band gap", "method": {"name": "HSE06, without phonons or spin–orbit coupling", "program": "dft", "known_error": "In our tests HSE06 left no gap in two magnets that are measured to have one of about 1 eV or more."}, "notes": ["The calculation keeps the crystal's symmetry, so it could miss a gap that needs orbitals or charges to order, or atoms to pair.", "The remaining notes are on the crystal's structure and ground state.", "Without a U, r²SCAN+rVV10 can turn an insulating oxide or halide with moments into a metal."], "caution": "The crystal's structure or ground state is in some doubt; see the notes after the results.", "structure": {"cell": {"a": 4.152, "c": 11.549}, "sites": [["Gd", "1a", 0, 0, 0], ["Gd", "1a", 0, 0, 0.3498], ["Al", "1b", "1/3", "2/3", 0.1617], ["Si", "1c", "2/3", "1/3", 0.1901], ["I", "1b", "1/3", "2/3", 0.5264], ["I", "1c", "2/3", "1/3", 0.8237]], "relaxed_in": "r²SCAN+rVV10", "starting_structure": "a calculated one from the Open Quantum Materials Database"}, "values": {"band_gap_eV": 0.0}, "ground_state": {"method": "r²SCAN+rVV10", "program": "dft", "energy_above_hull_meV_per_atom": 0, "band_gap_eV": 0.0, "band_gap_with_spin_orbit_eV": 0.0, "magnetic_order": "antiferromagnetic"}, "notes_on_the_results": {"notes": ["The remaining notes are on the crystal's structure and ground state.", "r²SCAN+rVV10 can choose the wrong magnetic order in a metal."]}, "run_times": {"this_property": ["HSE06 single point with band energies, 2 runs (12 atoms, 48 k-points, bands at 6 k-points, spin-polarised): 2.3 to 2.8 min each on 32 vCPUs (Intel Xeon).", "PBEsol+U single point, 2 runs (12 atoms, 8 k-points, spin-polarised): 7 to 13 s each on 4 vCPUs (Intel Xeon).", "PBEsol+U search for the lowest filling of the orbitals (12 atoms, 8 k-points, spin-polarised, light settings): 76 s on 4 vCPUs (Intel Xeon).", "Together these used 2.8 vCPU-hours."]}}